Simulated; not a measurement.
{"formula": "ScTi2", "space_group": "Cmcm", "property": "magnetic ground state among collinear orders", "method": {"name": "r²SCAN", "program": "dft", "known_error": "On metals with no moment on V to Ni or in an f shell in our tests, it told rightly whether a magnet has a net moment or is an antiferromagnet in 4 of 7, gave moments to 7 of 18 that have no magnetic order, and made weak magnets' moments several times too large. Its competing phases and elements may have used any of our builds. Put on one zero, their energies agreed within 0.13 meV per atom in nine of ten, but about one magnetic run in fifty ended in another state."}, "notes": ["The moments are spins alone, and a site's is that within a sphere whose radius is about 0.4 of its atom's shortest bond.", "A label such as Ti1 counts that element's sites, in the structure's order.", "r²SCAN can give a metal moments that are too large, or that the real one lacks, and can choose the wrong order."], "caution": "Some of these results are doubtful; see the notes after them.", "structure": {"cell": {"a": 3.053, "b": 15.958, "c": 4.869}, "sites": [["Sc", "4c", 0, 0.0589, 0.25], ["Ti", "4c", 0, 0.3776, 0.25], ["Ti", "4c", 0, 0.7276, 0.25]], "relaxed_in": "r²SCAN", "starting_structure": "a calculated one from the Open Quantum Materials Database"}, "values": {"magnetic_order": "antiferromagnetic", "kind_of_order_is_decided_in_this_method": true, "net_moment_μB_per_formula_unit": 0.0, "site_moments_μB": {"Ti1": [0.95, -0.95], "Ti2": [0.31, -0.31]}, "list_of_orders": [{"order": "the ground state's order (spins opposed in half of the Ti1–Ti2 pairs at 2.84 Å and all of the Ti1–Ti1 pairs at 4.60 Å)", "energy_meV_per_magnetic_atom": -54}, {"order": "spins opposed in half of the Ti1–Ti2 pairs at 2.84 Å and none of the Ti1–Ti1 pairs at 4.60 Å (0.4 μB on Ti)", "energy_meV_per_magnetic_atom": -0.1}, {"order": "parallel spins (0.3 μB on Ti)", "energy_meV_per_magnetic_atom": 0}]}, "ground_state": {"method": "r²SCAN", "program": "dft", "energy_above_hull_meV_per_atom": 60}, "notes_on_the_results": {"notes": ["By their coarse meshes of k-points, the list's energies can be several meV off.", "Spins are opposed in all of the Ti1–Ti1 pairs at 3.05 Å. The spins form alternating (112) layers, 1.9 Å apart.", "This is the lowest state found from 29 collinear starts. The list's distances and energies, per magnetic atom, are from rougher runs with fewer k-points, on one structure close to the final one. With the two compared states relaxed and with the full k-points, this state lies 37 meV per magnetic atom below parallel spins. The list leaves out further states, from +4.1 up. The atoms that count as magnetic here are half of the Ti.", "In its magnetic order, a distortion strains the crystal by up to 0.3% and shifts atoms by up to 0.04 Å, which is averaged out in the structure that is given."]}}